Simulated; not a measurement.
{"material": "amorphous SiO₂/largely crystalline HfO₂ with an oxide layer of 75% Dy and 25% Ca", "family": "dipole layers between amorphous silica and largely crystalline hafnia", "design": {"dopant": "Ca", "codopant": "Dy", "share": 75}, "added_cations_1e14_per_cm2": {"Ca": 1.81, "Dy": 5.44}, "method": "Learned potentials made this structure. NEP89 quenched the two films, and PET-MAD relaxed them, and then, with every mass set to 25 u, melted the middle of the stack at 5000 K, held it at 3200 K for 4.5 ps, cooled it to 1400 K in 9 ps and then to 100 K, and relaxed it. r²SCAN in our DFT code at 500 eV (PAW, Γ point, dipole correction) then relaxed it for up to 12 steps, towards 0.12 eV/Å. Atoms tagged 0 stayed where the potentials put them, and those tagged 2 moved as one body. The undoped stacks' and crystalline oxides' values were calculated beforehand in our DFT code, with the same PAW files. A threshold shift is the vacuum step of a blank, which is the same stack with a layer of HfO₂, less this stack's. The learned potential is poor for open 4f shells, so it melted Y in place of Dy, and only the DFT relaxation tells the two apart. There Dy is trivalent, with its 4f electrons held in the core, so their levels are left out of the gap.", "check_against_measurements": "This method missed its check: for six elements, differences between mean shifts were 0.32 V off, where 0.25 was allowed and predicting no change gives 0.44. That supports a large change's direction, and not its size. The other quantities are unchecked. No measured shift was compared for Ca. Measured with Dy alone, in other stacks: about −0.25 V from a 1 nm cap, of which an unknown share reached the interface (Van Elshocht et al., Journal of Vacuum Science and Technology B 27, 209, 2009).", "limits": "There is no silicon channel, gate metal or fixed charge, and the layer was put at the interface by hand. The potentials have no explicit long-range electrostatics. PET-MAD's energies favour large dipoles more than r²SCAN's do, so it probably exaggerates differences between layers. The slab's free faces can set its gap. The melt's height is fixed by an assumed volume for each oxide, which the added thickness mostly repeats.", "note": "This is one small glass. Its step scatters from glass to glass by 0.6 to 1.2 V, depending on the layer, so only the mean of many is a prediction. A state's shares are as our DFT code divides it among the atoms, and another division would give other shares.", "caution": "Some of these results are doubtful; see the notes after them.", "zero_of_the_shifts": "The blank only adds HfO₂ to HfO₂, which should shift nothing, yet its vacuum step lies 0.26 ± 0.05 V from that of the stack with no layer, for an unknown cause. So the zero of these shifts is unsure by about that much, and those from the blank were mostly more negative than the measured ones.", "threshold_shift_of_all_cells_V": {"mean": -0.595, "standard_error": 0.078, "cells": 128, "mean_from_the_stack_with_no_layer": -0.33}, "r2SCAN": {"vacuum_step_hafnia_less_silica_eV": -0.566, "slab_gap_eV": 3.789, "highest_filled_state_shares": {"Si": 0.0, "O": 0.96, "Hf": 0.03, "Dy": 0.02, "Ca": 0.0}, "lowest_empty_state_shares": {"Si": 0.0, "O": 0.41, "Hf": 0.59, "Dy": 0.0, "Ca": 0.0}, "threshold_shift_V": -0.913, "largest_force_left_eV_per_angstrom": 0.053, "dopants": {"Ca": {"effective_coordination_number": 5.1, "oxygen_bond_angstrom": 2.367, "share_of_its_oxygens_on_Si": 0.7, "share_of_its_oxygens_on_Hf": 0.5}, "Dy": {"effective_coordination_number": 6.02, "oxygen_bond_angstrom": 2.298, "share_of_its_oxygens_on_Si": 0.29, "share_of_its_oxygens_on_Hf": 0.74}}, "Si_O_Si_bridges": 43, "oxygens_on_one_Si": 10, "O_O_bonds": 0}, "structure_from_the_learned_potentials": {"cell_angstrom": [10.5, 10.5, 29.0], "elements": "Si O Si O O O O O O Si O O Si O O O Si O O O Si O O O Si O O O O O Si O Si Si Si Si Si Si O O O O O Si Si O O O Si O O Si O Si Si O O Si O Si O O O O Si O O O O O Si O O Hf O O O O O O O O Hf Hf O Hf O O Hf O O O O O O O O O Hf Hf Hf Hf Hf Hf Hf O Hf O O O O O Hf Hf Hf Hf O O O Hf O O O Hf O O O Hf O O O O O Hf Hf O O O O Hf O Hf O O Dy O Dy Ca O O Dy O O Dy Dy O O O O O Ca Dy O", "tags": "0010100110000100011111110000010100001110001101101101011001100100011011102112212211121121212121122212121112211112112122112222112222121221121212211111111111111111111", "positions_angstrom": [[4.132, 8.754, 6.106], [2.688, 8.373, 5.404], [6.27, 7.035, 13.584], [7.721, 10.191, 6.467], [7.707, 6.768, 12.816], [3.812, 10.216, 6.713], [1.936, 1.716, 6.224], [4.106, 2.754, 10.412], [5.282, 8.32, 19.432], [5.612, 3.394, 6.817], [0.353, 2.418, 8.314], [10.269, 0.332, 6.82], [8.254, 7.881, 8.641], [9.555, 2.805, 10.52], [8.756, 3.938, 8.076], [3.432, 5.638, 8.524], [9.342, 2.672, 8.907], [0.294, 0.736, 11.717], [1.282, 6.376, 12.908], [6.649, 2.987, 10.833], [2.429, 5.275, 13.462], [5.332, 5.18, 10.424], [7.267, 3.192, 13.402], [1.323, 6.769, 10.246], [0.407, 1.832, 6.775], [3.043, 1.366, 8.493], [9.001, 9.326, 8.624], [4.945, 4.82, 6.394], [0.233, 7.231, 5.725], [1.662, 8.884, 11.923], [9.237, 6.753, 6.164], [3.747, 7.372, 10.232], [8.638, 3.799, 6.449], [2.546, 6.866, 9.149], [3.883, 5.871, 6.969], [1.753, 7.31, 6.251], [0.927, 7.428, 11.715], [8.559, 2.943, 14.407], [2.888, 0.542, 11.16], [9.83, 2.774, 5.948], [2.514, 5.866, 6.074], [5.71, 3.415, 8.422], [2.074, 3.717, 13.692], [9.679, 1.889, 11.87], [7.04, 8.724, 6.248], [5.727, 1.089, 12.6], [8.2, 1.197, 12.027], [8.46, 1.379, 8.429], [5.418, 3.618, 9.992], [5.623, 0.397, 15.315], [4.424, 7.41, 6.994], [8.247, 7.772, 11.646], [5.634, 8.903, 5.443], [4.448, 6.25, 11.245], [6.876, 2.163, 12.189], [9.16, 6.843, 7.787], [8.917, 5.226, 5.736], [3.771, 1.219, 9.932], [7.922, 7.312, 10.107], [3.354, 1.25, 6.925], [6.888, 8.104, 7.769], [7.454, 9.165, 11.87], [7.098, 3.296, 6.152], [4.581, 2.198, 6.413], [8.854, 0.055, 7.579], [2.081, 0.382, 13.67], [5.05, 0.255, 9.846], [1.863, 7.658, 7.871], [5.295, 7.283, 12.185], [3.514, 5.396, 12.228], [1.69, 0.011, 12.164], [8.114, 7.74, 5.501], [9.268, 1.67, 23.542], [6.238, 1.724, 16.629], [7.664, 5.13, 19.949], [6.459, 1.668, 23.592], [9.269, 5.173, 23.54], [10.469, 8.785, 19.653], [1.529, 3.419, 21.78], [4.024, 8.669, 23.543], [5.26, 5.575, 19.084], [10.192, 0.527, 18.531], [3.716, 7.001, 19.23], [0.063, 10.417, 23.169], [5.349, 3.142, 15.589], [6.528, 3.509, 19.472], [4.019, 1.675, 23.538], [10.458, 3.23, 17.877], [7.897, 1.67, 22.069], [7.783, 3.137, 17.856], [4.06, 6.918, 21.583], [9.171, 6.899, 18.462], [9.275, 8.671, 23.543], [9.137, 3.917, 15.53], [7.779, 8.739, 19.925], [4.016, 5.173, 23.544], [6.458, 5.168, 23.593], [4.054, 3.426, 21.583], [9.171, 5.004, 17.565], [5.313, 6.919, 23.169], [6.448, 10.125, 19.277], [2.648, 5.17, 22.067], [1.341, 3.689, 19.409], [1.296, 10.245, 19.539], [0.374, 6.851, 19.793], [6.779, 3.42, 21.78], [0.066, 6.919, 23.164], [2.252, 10.486, 17.805], [2.613, 8.711, 20.036], [6.952, 1.599, 20.001], [5.028, 0.338, 17.885], [9.305, 3.418, 21.586], [3.383, 1.733, 17.935], [1.633, 10.458, 15.741], [7.896, 5.17, 22.069], [6.912, 6.919, 18.956], [9.308, 10.418, 21.585], [1.21, 5.17, 23.59], [7.221, 5.714, 17.26], [9.306, 1.736, 17.253], [1.209, 1.668, 23.596], [6.466, 8.671, 23.594], [6.783, 10.418, 21.777], [5.309, 3.42, 23.167], [10.304, 4.966, 19.488], [6.144, 8.496, 14.271], [6.784, 6.921, 21.782], [5.316, 10.418, 23.167], [1.532, 10.42, 21.781], [4.059, 10.416, 21.586], [2.495, 3.596, 17.786], [9.309, 6.921, 21.583], [5.122, 2.862, 18.179], [2.652, 8.671, 22.069], [2.645, 1.67, 22.07], [2.213, 1.741, 19.81], [0.279, 5.562, 16.499], [1.535, 6.921, 21.775], [2.442, 5.283, 20.018], [0.059, 3.418, 23.169], [2.985, 9.004, 15.533], [7.901, 8.67, 22.07], [1.216, 8.668, 23.592], [6.934, 8.487, 17.516], [1.824, 7.215, 16.262], [9.783, 2.674, 13.3], [5.054, 8.955, 16.279], [4.01, 2.022, 14.103], [0.2, 1.485, 15.827], [2.872, 1.705, 16.01], [9.161, 9.026, 17.852], [2.843, 5.726, 14.965], [0.256, 9.028, 16.224], [5.351, 9.593, 11.55], [1.163, 3.584, 15.801], [8.056, 1.639, 15.334], [7.712, 0.4, 17.688], [4.071, 7.049, 17.194], [9.857, 7.803, 11.766], [1.744, 7.036, 18.389], [7.411, 10.306, 14.025], [5.198, 5.15, 16.474], [5.784, 5.906, 14.549]]}, "structure_after_r2SCAN": {"cell_angstrom": [10.5, 10.5, 29.0], "elements": "Si O Si O O O O O O Si O O Si O O O Si O O O Si O O O Si O O O O O Si O Si Si Si Si Si Si O O O O O Si Si O O O Si O O Si O Si Si O O Si O Si O O O O Si O O O O O Si O O Hf O O O O O O O O Hf Hf O Hf O O Hf O O O O O O O O O Hf Hf Hf Hf Hf Hf Hf O Hf O O O O O Hf Hf Hf Hf O O O Hf O O O Hf O O O Hf O O O O O Hf Hf O O O O Hf O Hf O O Dy O Dy Ca O O Dy O O Dy Dy O O O O O Ca Dy O", "tags": "0010100110000100011111110000010100001110001101101101011001100100011011102112212211121121212121122212121112211112112122112222112222121221121212211111111111111111111", "positions_angstrom": [[4.132, 8.754, 6.106], [2.688, 8.373, 5.404], [6.256, 7.242, 13.435], [7.721, 10.191, 6.467], [7.784, 7.009, 12.864], [3.812, 10.216, 6.713], [1.936, 1.716, 6.224], [4.158, 2.802, 10.414], [5.295, 8.73, 18.694], [5.612, 3.394, 6.817], [0.353, 2.418, 8.314], [10.269, 0.332, 6.82], [8.254, 7.881, 8.641], [9.577, 2.901, 10.481], [8.756, 3.938, 8.076], [3.432, 5.638, 8.524], [9.342, 2.672, 8.907], [0.368, 0.797, 11.503], [1.359, 6.54, 12.906], [6.745, 3.037, 10.716], [2.506, 5.374, 13.288], [5.405, 5.242, 10.325], [7.425, 3.402, 13.173], [1.353, 6.769, 10.255], [0.407, 1.832, 6.775], [3.043, 1.366, 8.493], [9.001, 9.326, 8.624], [4.945, 4.82, 6.394], [0.233, 7.231, 5.725], [1.726, 8.966, 11.826], [9.237, 6.753, 6.164], [3.776, 7.459, 10.103], [8.638, 3.799, 6.449], [2.546, 6.866, 9.149], [3.883, 5.871, 6.969], [1.753, 7.31, 6.251], [0.97, 7.525, 11.671], [8.679, 3.12, 14.187], [3.012, 0.551, 11.082], [9.83, 2.774, 5.948], [2.514, 5.866, 6.074], [5.71, 3.415, 8.422], [2.101, 3.83, 13.374], [9.778, 1.95, 11.782], [7.04, 8.724, 6.248], [5.826, 1.228, 12.509], [8.306, 1.268, 11.994], [8.46, 1.379, 8.429], [5.467, 3.666, 9.973], [5.708, 0.591, 15.15], [4.424, 7.41, 6.994], [8.309, 7.901, 11.607], [5.634, 8.903, 5.443], [4.543, 6.368, 11.084], [6.994, 2.26, 12.092], [9.16, 6.843, 7.787], [8.917, 5.226, 5.736], [3.874, 1.266, 9.879], [7.964, 7.32, 10.112], [3.354, 1.25, 6.925], [6.888, 8.104, 7.769], [7.551, 9.317, 11.741], [7.098, 3.296, 6.152], [4.581, 2.198, 6.413], [8.854, 0.055, 7.579], [2.084, 0.582, 13.483], [5.168, 0.34, 9.775], [1.863, 7.658, 7.871], [5.45, 7.403, 11.929], [3.59, 5.58, 12.091], [1.748, 0.091, 12.012], [8.114, 7.74, 5.501], [9.342, 2.084, 23.147], [6.272, 2.054, 16.308], [7.731, 5.549, 19.568], [6.533, 2.082, 23.197], [9.343, 5.587, 23.144], [10.5, 9.131, 19.323], [1.603, 3.833, 21.385], [4.098, 9.083, 23.148], [5.278, 5.942, 18.78], [10.234, 0.83, 18.212], [3.726, 7.368, 18.823], [0.137, 10.831, 22.774], [5.377, 3.345, 15.159], [6.537, 4.015, 19.065], [4.093, 2.089, 23.143], [10.512, 3.524, 17.593], [7.97, 2.084, 21.674], [7.846, 3.419, 17.566], [4.134, 7.332, 21.188], [9.19, 7.222, 18.09], [9.349, 9.085, 23.148], [9.219, 4.124, 15.29], [7.73, 9.134, 19.499], [4.09, 5.587, 23.148], [6.532, 5.582, 23.198], [4.128, 3.84, 21.188], [9.203, 5.286, 17.25], [5.387, 7.333, 22.774], [6.47, 10.658, 19.059], [2.722, 5.584, 21.672], [1.39, 4.065, 19.062], [1.321, 10.594, 19.209], [0.407, 7.208, 19.419], [6.853, 3.834, 21.384], [0.14, 7.333, 22.769], [2.323, 10.822, 17.508], [2.683, 9.092, 19.653], [6.897, 2.068, 19.666], [5.06, 0.784, 17.664], [9.379, 3.832, 21.19], [3.417, 2.1, 17.61], [1.658, 10.711, 15.512], [7.97, 5.584, 21.674], [6.951, 7.289, 18.443], [9.382, 10.832, 21.19], [1.283, 5.584, 23.195], [7.172, 5.833, 16.971], [9.338, 2.041, 16.986], [1.283, 2.082, 23.201], [6.539, 9.085, 23.199], [6.856, 10.832, 21.382], [5.382, 3.834, 22.772], [10.352, 5.32, 19.142], [5.95, 8.745, 13.965], [6.858, 7.335, 21.387], [5.39, 10.832, 22.772], [1.606, 10.834, 21.386], [4.133, 10.83, 21.191], [2.552, 3.98, 17.446], [9.383, 7.335, 21.188], [5.149, 3.323, 17.737], [2.725, 9.085, 21.674], [2.719, 2.084, 21.674], [2.258, 2.121, 19.452], [0.308, 5.83, 16.192], [1.609, 7.335, 21.38], [2.471, 5.692, 19.628], [0.133, 3.832, 22.774], [3.016, 9.266, 15.286], [7.974, 9.084, 21.675], [1.29, 9.082, 23.197], [7.15, 8.575, 16.824], [1.851, 7.436, 15.871], [9.94, 2.783, 13.161], [5.054, 9.234, 16.186], [3.979, 2.228, 13.774], [0.239, 1.747, 15.587], [2.894, 2.029, 15.713], [9.178, 9.339, 17.498], [2.896, 5.699, 14.831], [0.264, 9.291, 15.873], [5.44, 9.722, 11.554], [1.21, 3.835, 15.524], [8.118, 1.846, 15.107], [7.708, 0.679, 17.474], [4.024, 7.249, 16.81], [9.917, 7.914, 11.713], [1.754, 7.455, 17.999], [7.499, 10.356, 14.008], [5.053, 5.31, 16.2], [5.716, 6.093, 14.323]]}, "notes_on_the_results": {"known_limit": "Where our DFT code holds a lanthanide's 4f shell in the core, it uses pslibrary's PAW files with an added f projector. That projector was set by agreement with VASP, so a repeat in VASP isn't wholly independent. "}, "run_times": ["melt and quench of 2 cells with the learned potential PET-MAD, 64 runs (163 atoms): 2,611 to 8,496 s each on 4 vCPUs (AMD EPYC, Intel Xeon).", "r²SCAN relaxation in our DFT code, 128 runs (163 atoms): 133 to 1,072 s each on 16 vCPUs (AMD EPYC, Intel Xeon).", "HSE06 single point in our DFT code, 4 runs (163 atoms): 507 to 1,267 s each on 16 vCPUs (AMD EPYC, Intel Xeon)."]}